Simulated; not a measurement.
{"formula": "Fe2CrO5", "space_group": "Cmcm", "property": "band gap", "method": {"name": "HSE06, without phonons or spin–orbit coupling", "program": "dft", "known_error": "In our tests on 44 magnetic insulators of 3d metals, HSE06 missed the measured gap, mostly an edge of absorption, by 0.7 eV on average, and was usually too wide."}, "notes": ["Whether the gap is direct is judged in the zone of the magnetic cell, which is twice as large as the crystal's primitive cell and folds its bands.", "The remaining notes are on the crystal's structure and ground state.", "r²SCAN+U can choose the wrong magnetic order, or give one to a crystal that really has none."], "caution": "The crystal's structure or ground state is in some doubt; see the notes after the results.", "values": {"band_gap_eV": 2.12, "gap_type": "indirect", "least_direct_gap_eV": 2.18, "sizes_of_the_largest_moments_within_atomic_spheres_μB": {"Fe": 3.94, "Cr": 1.64, "O": 0.19}}, "structure": {"cell": {"a": 3.676, "b": 9.855, "c": 9.818}, "sites": [["Fe", "8f", 0, 0.1394, 0.0647], ["Cr", "4c", 0, 0.8213, 0.25], ["O", "4c", 0, 0.257, 0.25], ["O", "8f", 0, 0.0499, 0.6188], ["O", "8f", 0, 0.3049, 0.5838]], "relaxed_in": "r²SCAN+U (U = 2.5 eV on Fe and 1 eV on Cr)", "starting_structure": "a calculated one from the Alexandria database"}, "ground_state": {"method": "r²SCAN+U", "program": "dft", "energy_above_hull_meV_per_atom": 82, "band_gap_eV": 0.89, "magnetic_order": "antiferromagnetic"}, "notes_on_the_results": {"notes": ["The remaining notes are on the crystal's structure and ground state.", "Another structure of this formula, one from the Materials Project in space group C2/c, lies 22 meV per atom below the crystal.", "In its magnetic order, a distortion strains the crystal by up to 0.3% and shifts atoms by up to 0.01 Å, which is averaged out in the structure that is given."]}, "run_times": {"this_property": ["HSE06 single point with band energies (32 atoms, 24 k-points, bands at 7 k-points, spin-polarised): 2.9 min on 16 vCPUs (Intel Xeon)."]}}